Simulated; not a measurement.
{"formula": "Bi2AlS4Cl", "space_group": "C2/m", "property": "effective masses", "method": {"name": "r²SCAN+rVV10 without spin–orbit coupling or phonons, as the bare bands' conductivity masses, averaged over each edge's carriers at 300 K", "program": "The DFT code and BoltzTraP2 26.3.1", "known_error": "Without spin–orbit coupling, masses in compounds of Tl, Pb, Bi, Po or At can be far off, and in our tests on two lead chalcogenides were about four times the measured ones or more."}, "notes": ["A carrier's mass is the harmonic mean over directions.", "The distance to the next band is the least at one k-point, among the states within 0.1 eV of the edge.", "Spin–orbit coupling on its heavy atoms can change the masses markedly.", "Coordinates of k are in the reciprocal axes of the conventional cell.", "The remaining notes are on the crystal's structure and ground state.", "Without spin–orbit coupling, the gap in r²SCAN+rVV10 of a compound of Pb, Bi or Po can be far wider than the real one, as it is in PbTe and Bi₂Te₃.", "With spin–orbit coupling a gap in r²SCAN+rVV10 is usually too narrow, so it needn't be nearer the real one than the gap without."], "structure": {"cell": {"a": 12.04, "b": 3.769, "c": 8.849, "beta": 117.28}, "sites": [["Bi", "4i", 0.2042, 0, 0.7397], ["Al", "2a", 0, 0, 0], ["S", "4i", 0.153, 0, 0.2928], ["S", "4i", 0.3883, 0, 0.0568], ["Cl", "2d", 0, 0.5, 0.5]], "relaxed_in": "r²SCAN+rVV10", "starting_structure": "a calculated one, made by putting other elements into a structure from the Materials Project or the Crystallography Open Database and relaxing it with the learned potential PET-OMat"}, "values": {"electron_mass_mₑ": 0.38, "electron_masses_by_direction_mₑ": {"along b": 0.25, "at 12° from [10−1]": 0.41, "at 7° from [101]": 0.68}, "electron_mass_within_layers_mₑ": 0.37, "electron_density_of_states_mass_mₑ": 0.64, "effective_density_of_conduction_states_at_300_K_per_cm3": 1.3e+19, "conduction_bottom_at": "near k = (0.34, 0, −0.38)", "distance_to_the_next_conduction_band_eV": 0.63, "hole_mass_mₑ": 0.73, "hole_masses_by_direction_mₑ": {"at 4° from [101]": 0.47, "along b": 0.55, "at 16° from [10−1]": 4.8}, "hole_mass_within_layers_mₑ": 0.51, "hole_density_of_states_mass_mₑ": 1.0, "effective_density_of_valence_states_at_300_K_per_cm3": 2.6e+19, "valence_top_at": "Γ", "distance_to_the_next_valence_band_eV": 0.22}, "ground_state": {"method": "r²SCAN+rVV10", "program": "dft", "energy_above_hull_meV_per_atom": 11, "magnetic_order": "none"}, "run_times": {"this_property": ["r²SCAN+rVV10 single point with band energies, 2 runs (8 atoms, 54 k-points): 8 s (bands at 1 k-point) and 18 s (bands at 85 k-points) on 4 vCPUs (Intel Xeon).", "r²SCAN+rVV10 single point with band energies, 4 runs (8 atoms, 54 k-points): from 8 s (bands at 283 k-points) to 9 s (bands at 320 k-points) on 16 vCPUs (Intel Xeon), summing to 33 s.", "BoltzTraP2, band interpolation and Boltzmann transport (8 atoms, 3 bands, 599 irreducible k-points): 5 s on 4 vCPUs (AMD EPYC).", "Together these used 11 vCPU-minutes."]}}